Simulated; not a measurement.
{"formula": "MgHgSe2", "space_group": "Cm", "property": "point defect", "of": {"defect": "Se vacancy", "site": ["Se", "2a", 0.3118, 0, 0.4379]}, "method": {"name": "DD-RSH-CAM supercell at one k-point, with the atoms held where r²SCAN+rVV10 left them after a search in PBEsol, and corrected for its size", "program": "VASP 6.6.1, with our DFT code for the band gap and the permittivities, and pydefect 0.10.1 for the correction", "known_error": "Seven anion vacancies' levels were 0.2 eV from measured ones on average."}, "notes": ["Only the nearest neighbours are listed, so longer bonds may be left out.", "The remaining notes are on the crystal's structure and ground state.", "Without spin–orbit coupling, a narrow gap in r²SCAN+rVV10 of a compound of Sb, Te, Hg or Tl can be too wide as well as too narrow."], "caution": "Some of these results are doubtful; see the notes after them.", "values": {"host_band_gap_eV": 1.99, "stable_charges": [2, 0], "further_charges_may_be_stable": true, "transition_levels": [{"charges": "+2/0", "above_valence_band_eV": 1.48, "below_conduction_band_eV": 0.51}]}, "structure": {"cell": {"a": 14.17, "b": 4.289, "c": 7.339, "beta": 100.29}, "sites": [["Mg", "2a", 0, 0, 0], ["Mg", "2a", 0.2525, 0, 0.7483], ["Hg", "2a", 0.5027, 0, 0.5032], ["Hg", "2a", 0.75, 0, 0.2372], ["Se", "2a", 0.0693, 0, 0.7], ["Se", "2a", 0.3118, 0, 0.4379], ["Se", "2a", 0.5585, 0, 0.1754], ["Se", "2a", 0.8164, 0, 0.9197]], "relaxed_in": "r²SCAN+rVV10", "starting_structure": "a calculated one from the Alexandria database"}, "ground_state": {"method": "r²SCAN+rVV10", "program": "our DFT code", "energy_above_hull_meV_per_atom": 35, "magnetic_order": "none"}, "notes_on_the_results": {"notes": ["Charges from +2 to 0 were calculated, in a supercell of 48 atoms whose images lie 11.3 Å apart. There, at one mean-value k-point, away from Γ, VASP relaxed ten defect structures with PBEsol, and then, with r²SCAN+rVV10, the best at each charge that the defect held. A relaxation stops, often at its first step in the second functional, once it is predicted to gain under 4 meV more in the first or 8 meV in the second, and that gain is counted. One that runs out of steps may have up to 50 meV left. The size correction (after Kumagai and Oba) uses a static permittivity taken as 10.9 to 14.0 by axis. In our DFT code's perturbation theory with r²SCAN a polar vibration is too near zero in frequency to fix the permittivity, and that vibration is taken as real and very soft. Of three sites it is on the one that is lowest at a charge of +2, by 0.37 and 0.65 eV in PBEsol. Its other charges were started only there, and on another site its levels may differ. Of the four sites that Se has, only three were calculated.", "VASP then ran DD-RSH-CAM on two of the defect's structures and on the perfect cell, with the atoms held. Those are the states that were stable in r²SCAN or might become so, and the hybrid hasn't tested any other charge. The valence-band top is the perfect cell's highest level, moved by r²SCAN's step from its k-point to the true top, and the gap of 2.0 eV is DD-RSH-CAM's by our DFT code. These values leave out spin–orbit coupling, which narrows the ground state's gap by 0.07 eV. DD-RSH-CAM's share of exact exchange falls from 100% at short range to 15% at long range, which is the inverse of the crystal's electronic permittivity, and is half way between at 0.4 Å.", "As the Fermi level rises through the gap, the defect's charge goes from +2 to 0. (+2/0) lies 1.48 eV above the valence-band top and 0.51 eV below the conduction-band bottom. It takes more than one electron at once (negative U), and there the charge +1 lies 0.46 eV higher by a hydrogen-like estimate. No negative state was found to be stable in the gap.", "Counting from the valence-band top, the study from r²SCAN+rVV10's energies, in HSE06's gap of 1.5 eV, has (+2/0) at 0.84 eV. That puts (+2/0) 0.66 eV below HSE06's conduction-band bottom.", "At a charge of +2, its nearest Mg (at first 2.56 Å away) moves about 0.65 Å outwards, and its 3 nearest Hg (at first 2.66 Å away) move about 0.6 Å outwards. At a charge of 0, one Hg atom nearby moves 1.6 Å towards the site, and then has 1 Mg at 2.88 Å and 3 Se at 3.11 to 3.26 Å.", "No run was made at a negative charge, since the search stops where PBEsol shows no level of the defect's own for more electrons, so such a state isn't ruled out.", "Another form of this crystal is 1 meV per atom lower, so this one may be unstable to a distortion that this supercell can't hold."]}, "run_times": {"this_property": ["Our DFT code, r²SCAN DFPT permittivity and Born charges with their ground state (8 atoms, 120 k-points, 945-point k-mesh for the density and further k-points of its own for the field's response): 2.2 min on 16 vCPUs (AMD EPYC).", "Our DFT code, RPA@r²SCAN dielectric matrix at one q-point with its ground state (8 atoms, 4 k-points, 915 empty bands, 150 eV screening cutoff): 47 s on 16 vCPUs (Intel Xeon).", "Our DFT code, DD-RSH-CAM single point (8 atoms, 80 k-points): 3.8 min on 16 vCPUs (Intel Xeon).", "Our DFT code, r²SCAN single point, 2 runs (8 atoms): 17 s (48 k-points) and 36 s (200 k-points) on 4 vCPUs (AMD EPYC).", "Our DFT code, r²SCAN single point with band energies, 2 runs (8 atoms, 48 k-points): 14 s (bands at 5 k-points) and 41 s (bands at 97 k-points) on 4 vCPUs (AMD EPYC).", "Our DFT code, HSE06 single point (8 atoms, 80 k-points): 3.4 min on 16 vCPUs (Intel Xeon).", "Our DFT code, r²SCAN single point with band energies (8 atoms, 80 k-points, bands at 4 k-points): 23 s on 4 vCPUs (Intel Xeon).", "Our DFT code, r²SCAN DFPT Γ-point phonons, permittivity and Born charges with their ground state (8 atoms, 120 k-points, 945-point k-mesh for the density and further k-points of its own for the field's response): 7.0 min on 16 vCPUs (Intel Xeon).", "pydefect, finite-size charge corrections, 9 runs: 2 to 3 s each on 4 vCPUs (Intel Xeon), summing to 19 s.", "Its runs, timed or not, include those on the perfect crystal, and the semilocal search for the defect's structures."]}}